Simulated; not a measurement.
{"formula": "CsSrF3", "space_group": "Pm-3m", "property": "large polarons", "method": {"name": "r²SCAN, by Fröhlich's model and Feynman's solution of it, from the band masses, the Born charges and the vibrations at Γ", "program": "dft", "known_error": "In our tests on six simple semiconductors and halides, the electrons' coupling lay within 20% of the value that follows from measurements in five (listed by Devreese, arXiv:cond-mat/0004497) and was half of it in CuCl (whose measured phonon we took from memory), and holes, edges of d or f bands and compounds of Pb, Bi or Po weren't tested."}, "notes": ["Masses are in electron masses, at the polar phonons' energy from each band edge, and α is the Fröhlich coupling. The model leaves out short-range forces, which can trap a carrier whatever its α.", "The remaining notes are on the crystal's structure and ground state.", "The gap of a halide in r²SCAN is typically 25 to 35% too narrow, by our tests."], "structure": {"cell": {"a": 4.763}, "sites": [["Cs", "1a", 0, 0, 0], ["Sr", "1b", 0.5, 0.5, 0.5], ["F", "3c", 0, 0.5, 0.5]], "relaxed_in": "r²SCAN", "starting_structure": "a calculated one from the Materials Project"}, "values": {"electron_frohlich_coupling": 6.86, "electron_polaron_binding_meV": null, "electron_polaron_mass_m_e": null, "hole_frohlich_coupling": null, "hole_polaron_binding_meV": null, "hole_polaron_mass_m_e": null, "mean_longitudinal_polar_phonon_meV": 26}, "ground_state": {"method": "r²SCAN", "program": "dft", "energy_above_hull_meV_per_atom": 18, "magnetic_order": "none"}, "notes_on_the_results": {"notes": ["ε∞ is 2.16 and ε₀ is 23.5, and 1/ε∞ − 1/ε₀, as a mean over directions, is 0.419. The longitudinal polar modes that screen most lie between 10 and 52 meV. One mean stands for them only roughly.", "Electrons, at Γ: the conductivity mass is 0.47, and α uses ⟨√m⟩² = 0.47. Summed over the polar modes, α is 6.86, and with a mean phonon of 26 meV the length √(ħ/2mω) is 17.8 Å. The polaron is bound by 205 meV, and its mass is 6.0. The polaron's binding and mass count as no value, since so strongly coupled a carrier may well trap itself and hop, which a large polaron's model doesn't describe.", "Holes, at Γ: the conductivity mass is 2.3, and α uses ⟨√m⟩² = 4.5, over 3 bands. Summed over the polar modes, α is 21.36, and with a mean phonon of 26 meV the length √(ħ/2mω) is 5.7 Å. The polaron is bound by 1330 meV, and its mass is 45000. With the band's anisotropy, the coupling is taken to add to the polaron's mass as α = 32.06 would in a round band. The bands' mixing, which is left out, would make the polaron heavier. By direction and band, the masses run from about 0.59 to 63 or more, so one mass stands for them only roughly. The polaron's binding and mass are unsure, since so strongly coupled a carrier may well trap itself and hop, which a large polaron's model doesn't describe. None of these numbers for the holes counts as a value, since in r²SCAN another valley at R, or a flat stretch of the band, lies within 0.05 eV of their edge, and the model leaves that out."]}, "run_times": {"this_property": ["r²SCAN DFPT Γ-point phonons, permittivity and Born charges with their ground state (5 atoms, 5×5×5 k-mesh, further k-points of its own for the field's response): 23 s on 4 vCPUs (Intel Xeon).", "r²SCAN single point with band energies, 4 runs (5 atoms, 5×5×5 k-mesh): from 4 s (bands at 2 k-points) to 5 s (bands at 9 k-points) on 4 vCPUs (AMD EPYC), summing to 18 s.", "Together these used 2.7 vCPU-minutes."]}}